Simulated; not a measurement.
{"formula": "Sc3Pt2Ga9", "space_group": "Immm", "property": "electric field gradients and quadrupole couplings", "method": {"name": "r²SCAN", "program": "dft", "known_error": "These runs use's own PAW data, which differ from the ground state's."}, "notes": ["The gradients are for atoms at rest. Vzz is the tensor's principal value of largest size. A coupling is the size of eQVzz/h, for the isotope's tabulated quadrupole moment Q (Stone, IAEA, INDC(NDS)-0833, 2021). A site's number counts its element's sites in the structure's order.", "Spin–orbit coupling is left out, which can move the gradients at and beside Pt. In our tests it moved some heavy elements' by next to nothing, and Bi's in Bi₂Se₃ by over half.", "We haven't compared a gradient at Pt with measurement, so the known error doesn't cover it."], "caution": "Some of these results are doubtful; see the notes after them.", "values": {"sites": {"Sc1": {"Vzz_1e21_V_per_m2": -1.72, "asymmetry": 0.99, "isotope": "45Sc", "quadrupole_coupling_size_MHz": 9.15, "highest_NQR_line_MHz": 1.76}, "Sc2": {"Vzz_1e21_V_per_m2": -1.62, "asymmetry": 0.55, "isotope": "45Sc", "quadrupole_coupling_size_MHz": 8.64, "highest_NQR_line_MHz": 1.79}, "Pt": {"Vzz_1e21_V_per_m2": -4.36, "asymmetry": 0.19, "Vzz_axis": "along c"}, "Ga1": {"Vzz_1e21_V_per_m2": -6.02, "asymmetry": 0.58, "isotope": "69Ga", "quadrupole_coupling_size_MHz": 24.9, "highest_NQR_line_MHz": 13.1}, "Ga2": {"Vzz_1e21_V_per_m2": 4.96, "asymmetry": 0.32, "isotope": "69Ga", "quadrupole_coupling_size_MHz": 20.5, "highest_NQR_line_MHz": 10.4}, "Ga3": {"Vzz_1e21_V_per_m2": -3.51, "asymmetry": 0.33, "isotope": "69Ga", "quadrupole_coupling_size_MHz": 14.5, "highest_NQR_line_MHz": 7.38}}}, "structure": {"cell": {"a": 4.042, "b": 9.881, "c": 11.923}, "sites": [["Sc", "2a", 0, 0, 0], ["Sc", "4i", 0, 0, 0.3195], ["Pt", "4h", 0, 0.2137, 0.5], ["Ga", "2d", 0.5, 0, 0.5], ["Ga", "8l", 0, 0.2854, 0.1351], ["Ga", "8l", 0, 0.3777, 0.3373]], "relaxed_in": "r²SCAN", "starting_structure": "a guess, made by putting other elements into a known structure and scaling its cell"}, "ground_state": {"method": "r²SCAN", "program": "dft", "energy_above_hull_meV_per_atom": 57, "magnetic_order": "none"}, "notes_on_the_results": {"notes": ["By Löwdin's projections in the DFT code, Pt's d orbitals hold 8.98 electrons, and dxy + dx²−y² − (dxz + dyz)/2 − dz² is +0.08, with z along the axis of Vzz. These counts move charge from anions to cations, so they compare only between sites with like neighbours, and to about 0.03 electron. A positive imbalance makes Vzz more positive, but uneven p orbitals, which aren't counted, often outweigh it.", "The gradient at Pt is what is left of large parts that cancel.", "At Sc1, Sc2, Ga1, Ga2 and Ga3, a coarser mesh of k-points may change the gradient by up to a quarter, or by 0.04 × 10²¹ V/m² where it is small.", "Where the asymmetry is near 1, Vzz's sign and axis say little."]}, "run_times": {"this_property": ["r²SCAN single point with electric field gradients (14 atoms, 864 k-points): 83 s on 4 vCPUs (Intel Xeon).", "r²SCAN single point with electric field gradients on a coarser k-mesh as a check (14 atoms, 375 k-points): 83 s on 4 vCPUs (Intel Xeon).", "r²SCAN single point (14 atoms, 375 k-points): 19 s on 16 vCPUs (AMD EPYC).", "Together these used 16 vCPU-minutes."]}}